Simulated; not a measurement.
{"material": "amorphous Zr₇₆Ba₁₇Ti₇ oxide", "nominal_atomic_percent": {"Ba": 6.01, "O": 64.66, "Ti": 2.47, "Zr": 26.86}, "how_its_cells_were_made": "The learned potential PET-MAD-S 1.6 cooled 6 melts of about 100 atoms (starting temperature 3800 to 4200 K) at 83 to 92 K/ps, with its pressure corrected to DFT's, to 45% of their starting temperature, and then to 300 K in a few ps. VASP, in r²SCAN+rVV10 without spin, then relaxed each glass's atoms and volume at 0 K. Springs kept the hot anions from pairing. So fast a quench leaves more disorder than a real glass has, and the composition may really crystallise or unmix.", "cell": "Number 3 of 6. One cell's values scatter about the glass's.", "atoms_in_the_cell": {"Ba": 6, "O": 64, "Ti": 2, "Zr": 27}, "structure": {"method": "A learned potential's quench, last relaxed in r²SCAN+rVV10 by our DFT code.", "cubic_cell_side_angstrom": 11.003, "positions_angstrom": {"Ba": [[9.51, 5.11, 5.25], [4.73, 6.08, 7.63], [2.12, 4.33, 9.92], [6.25, 9.45, 6.92], [3.67, 4.23, 4.85], [0.87, 2.77, 6.86]], "O": [[10.27, 6.87, 7.42], [9.35, 8.2, 1.28], [4.43, 1.83, 5.95], [8.01, 10.12, 0.96], [5.31, 1.18, 10.38], [10.84, 1.04, 8.51], [6.27, 3.9, 6.25], [2.16, 6.42, 8.45], [5.11, 5.62, 2.9], [9.0, 2.86, 6.96], [6.14, 9.63, 10.28], [5.52, 7.17, 5.5], [10.12, 5.29, 0.37], [0.95, 8.73, 8.02], [10.75, 10.24, 10.55], [0.13, 6.81, 3.22], [2.54, 1.89, 9.04], [10.5, 4.19, 9.07], [8.0, 4.63, 9.95], [9.29, 1.27, 0.78], [8.44, 3.51, 1.64], [0.28, 0.79, 2.43], [2.24, 4.78, 2.6], [8.43, 7.85, 9.52], [1.13, 5.36, 5.99], [10.78, 3.38, 3.2], [1.93, 8.04, 5.83], [8.39, 10.58, 9.18], [3.0, 0.33, 0.49], [5.82, 3.5, 1.04], [9.59, 9.86, 7.04], [10.94, 7.52, 10.02], [4.23, 0.08, 8.03], [6.9, 6.41, 0.72], [3.18, 2.96, 1.07], [2.31, 1.83, 3.8], [0.93, 9.04, 1.69], [1.92, 0.34, 5.96], [7.96, 2.83, 4.11], [3.81, 8.54, 8.46], [0.56, 2.58, 0.26], [4.5, 10.93, 2.53], [6.56, 1.68, 7.61], [6.16, 8.59, 2.19], [3.53, 8.7, 0.12], [3.12, 7.77, 2.79], [5.56, 3.85, 9.01], [8.75, 0.0, 3.18], [6.67, 1.08, 1.63], [7.63, 5.7, 3.69], [8.27, 2.17, 9.54], [7.99, 0.49, 5.95], [1.83, 6.63, 0.44], [2.33, 10.13, 3.69], [5.36, 2.72, 3.53], [3.36, 3.81, 7.43], [10.94, 9.63, 4.22], [2.18, 10.2, 9.38], [8.05, 5.58, 7.63], [4.05, 9.75, 5.74], [10.42, 1.08, 5.0], [4.26, 5.74, 10.83], [5.97, 0.18, 4.56], [7.64, 8.89, 4.46]], "Ti": [[1.05, 6.82, 7.01], [0.9, 0.4, 4.28]], "Zr": [[6.07, 4.88, 10.74], [6.73, 10.42, 2.82], [1.38, 8.16, 3.89], [9.36, 2.03, 2.83], [9.16, 10.11, 5.06], [4.26, 10.34, 9.9], [2.62, 9.79, 7.19], [4.45, 2.24, 8.01], [9.48, 5.95, 9.12], [1.17, 0.87, 10.02], [3.44, 6.07, 1.69], [7.42, 8.26, 0.29], [7.47, 3.71, 8.01], [10.0, 9.11, 8.91], [2.93, 9.7, 1.75], [10.09, 10.23, 1.45], [6.33, 7.18, 3.77], [3.89, 0.35, 4.62], [10.9, 6.89, 1.19], [1.47, 2.87, 2.22], [6.56, 2.02, 5.48], [2.04, 8.0, 9.76], [7.38, 0.61, 10.68], [6.78, 4.03, 2.83], [8.91, 0.96, 7.75], [9.55, 3.3, 10.84], [4.67, 1.72, 1.33]]}}, "density": {"method": "The volume that VASP's r²SCAN+rVV10 gave after the learned potential's quench.", "known_error": "It was 4% from the measured density (root mean square) in 45 oxide glasses and dense films.", "g_per_cm3": 5.49}, "thermal_conductivity": {"method": "Calculated by the harmonic theory of Allen and Feldman, in r²SCAN+rVV10 without spin, by our plane-wave PAW DFT code. That relaxed the cell's atoms again at its volume, to 0.003 eV/Å, and found its force constants by perturbation theory, at 500 eV and Γ. They were interpolated to 4×4×4 wavevectors, with the long-ranged forces of the Born charges. A mode's diffusivity sums its couplings to the others by the heat flux, and we gave that sum's delta function a Gaussian's standard deviation of 1.1 meV, which is four spacings of the lower half of the modes. The modes have Bose–Einstein statistics, and the structure is frozen at every temperature. Anharmonicity, the long free paths of sound waves, any electrons' heat and a film's interfaces are left out.", "known_error": "It usually reads low, and it failed its check on films. For about 55 bulk oxide glasses at room temperature, it gave a median 0.8 of the measured value, and 0.65 to 1.1 for eight in ten. About a quarter of those were measured as diffusivities, which we multiplied by our own heat capacities. For 19 oxide and nitride films the median was 0.8 too, but that range was 0.5 to 1.6, and it predicted the changes between one laboratory's films no better than assuming none. In–Zn and In–Ga–Zn oxides read 0.45 to 0.75, and no oxide of Hf or Zr could be checked. Other temperatures are nearly unchecked, and the cold values can be much lower still, as Si₃N₄'s was at 100 K.", "at_300_k_w_per_m_k": 0.85, "along_x_y_and_z_at_300_k_w_per_m_k": [0.884, 0.819, 0.847], "by_temperature_w_per_m_k": {"100 K": 0.411, "150 K": 0.584, "200 K": 0.706, "250 K": 0.791, "300 K": 0.85, "400 K": 0.922, "500 K": 0.961, "600 K": 0.984}}, "dielectric_response": {"method": "Perturbation theory in r²SCAN+rVV10 by our DFT code, on a shifted 2×2×2 mesh, with the ions' part from the harmonic modes at Γ. One soft mode can dominate that part in a cell.", "known_error": "These weren't themselves checked against measurements. In 356 oxide cells both constants were a median 2% above those of a method in VASP, whose static constant erred by about 25% against measured oxides. That one was 1.6 to 1.8 times too high for five of nine films with much La or Zr, and only 0.4 to 0.6 of the four highest measured constants, those of Nb₂O₅, SrTa₂O₆, LaLuO₃ and a bismuth borate.", "electronic_dielectric_constant": 4.48, "static_dielectric_constant": 22.0, "mean_born_charges_e": {"Ba": 2.87, "O": -2.53, "Ti": 4.4, "Zr": 5.04}}, "run_times": ["r²SCAN+rVV10 relaxation, perturbation theory with a field and Allen–Feldman sums in our DFT code (99 atoms): 526 s on 16 vCPUs (AMD EPYC)."]}